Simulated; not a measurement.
{"formula": "CaAgRuF6", "space_group": "P4_2nm", "property": "phonon spectrum", "method": {"name": "harmonic phonons by finite displacements in r²SCAN", "program": "Our DFT code for the forces and phonopy 4.13 for the interpolation, with our own scripts for the force constants and sums", "known_error": "In our tests of r²SCAN, 11 of 136 crystals with a measured structure had an imaginary mode, and in 7 crystals whose lowest mode was at 20i to 73i cm⁻¹, VASP's lay within 9 cm⁻¹ of it."}, "notes": ["The force constants are from frozen waves at 6 distinct wavevectors, on a superlattice that is at least 10 Å across.", "The LO–TO splitting is from Born charges and ε∞ found by perturbation theory in our DFT code with PBEsol+U, on the crystal as relaxed in PBEsol+U, with a U of 3.5 eV on Ru, so the longitudinal modes and the highest frequency are less sure than the rest.", "The optical frequencies at Γ are without the shift of the longitudinal modes.", "The zone's boundary is listed only where a wave doubles the cell.", "The dispersion's lines are in the reciprocal axes of the conventional cell, and run from Γ up to the wave that doubles the primitive cell. A point with * is interpolated, which is least sure for the lowest branches, and can make a real mode imaginary. At ζ = 0 the longitudinal modes have their shift for that direction.", "A negative frequency is an imaginary one.", "The remaining notes are on the crystal's structure and ground state.", "r²SCAN can choose the wrong magnetic order, or give one to a crystal that really has none."], "caution": "Some of these results are doubtful; see the notes after them.", "values": {"has_imaginary_modes": true, "most_imaginary_frequency_cm-1": -199, "most_imaginary_at": "Γ", "highest_frequency_cm-1": 553, "optical_frequencies_at_gamma_cm-1": [-199, -199, -11, 24, 24, 44, 59, 59, 95, 102, 102, 110, 110, 130, 148, 156, 160, 160, 160, 177, 177, 200, 201, 201, 212, 212, 226, 226, 226, 242, 242, 279, 279, 291, 294, 294, 296, 296, 317, 363, 379, 459, 464, 466, 466, 471, 471, 471, 524, 529, 545], "highest_longitudinal_frequency_at_gamma_cm-1": 553, "frequencies_at_zone_boundary_cm-1": {"Z": [-198, -198, 10, 10, 29, 29, 30, 30, 57, 57, 79, 79, 91, 91, 123, 123, 123, 123, 156, 156, 158, 158, 177, 177, 201, 201, 209, 209, 228, 228, 235, 235, 242, 242, 277, 277, 289, 289, 298, 298, 310, 310, 383, 383, 463, 463, 466, 466, 470, 470, 525, 525, 545, 545], "M": [-145, -145, -23, -23, 40, 40, 69, 69, 77, 77, 87, 87, 97, 97, 123, 123, 136, 136, 137, 137, 150, 150, 169, 169, 180, 180, 208, 208, 239, 239, 247, 247, 254, 254, 282, 282, 288, 288, 306, 306, 312, 312, 363, 363, 471, 471, 478, 478, 483, 483, 493, 493, 526, 526], "A": [-145, -145, 14, 14, 45, 45, 68, 68, 72, 79, 81, 98, 99, 101, 101, 136, 136, 138, 143, 143, 150, 150, 167, 168, 168, 170, 203, 219, 233, 233, 245, 245, 260, 260, 281, 284, 285, 285, 308, 310, 310, 312, 364, 367, 472, 472, 474, 476, 476, 479, 497, 498, 525, 526], "X": [-138, -138, 46, 46, 57, 57, 64, 64, 79, 79, 97, 97, 106, 106, 109, 109, 134, 134, 151, 151, 159, 159, 177, 177, 193, 193, 202, 202, 221, 221, 231, 231, 247, 247, 269, 269, 283, 283, 305, 305, 329, 329, 377, 377, 461, 461, 464, 464, 480, 480, 526, 526, 539, 539], "R": [-131, -131, 46, 46, 58, 58, 64, 64, 71, 71, 90, 90, 107, 107, 122, 122, 130, 130, 150, 150, 158, 158, 175, 175, 194, 194, 196, 196, 223, 223, 228, 228, 247, 247, 269, 269, 282, 282, 309, 309, 347, 347, 369, 369, 460, 460, 463, 463, 475, 475, 528, 528, 539, 539]}, "dispersion_cm-1": {"(ζ, 0, 0)": {"ζ = 0": [-199, -198, -11, 0, 0, 0, 23, 24, 44, 59, 60, 95, 102, 104, 110, 121, 130, 148, 156, 160, 160, 162, 177, 186, 200, 201, 201, 212, 212, 226, 227, 229, 242, 246, 279, 286, 291, 294, 294, 296, 301, 317, 363, 379, 459, 465, 466, 470, 471, 471, 524, 529, 545, 553], "ζ = 1/4*": [-169, -168, 20, 25, 43, 50, 51, 58, 63, 67, 73, 89, 101, 102, 109, 122, 125, 148, 153, 155, 160, 166, 182, 186, 188, 189, 198, 213, 218, 220, 235, 237, 243, 252, 264, 270, 283, 289, 299, 306, 317, 330, 369, 370, 456, 461, 465, 467, 470, 504, 514, 529, 534, 550], "ζ = 1/2": [-138, -138, 46, 46, 57, 57, 64, 64, 79, 79, 97, 97, 106, 106, 109, 109, 134, 134, 151, 151, 159, 159, 177, 177, 193, 193, 202, 202, 221, 221, 231, 231, 247, 247, 269, 269, 283, 283, 305, 305, 329, 329, 377, 377, 461, 461, 464, 464, 480, 480, 526, 526, 539, 539]}, "(ζ, ζ, 0)": {"ζ = 0": [-199, -198, -11, 0, 0, 0, 23, 24, 44, 59, 60, 95, 102, 104, 110, 121, 130, 148, 156, 160, 160, 162, 177, 186, 200, 201, 201, 212, 212, 226, 227, 229, 242, 246, 279, 286, 291, 294, 294, 296, 301, 317, 363, 379, 459, 465, 466, 470, 471, 471, 524, 529, 545, 553], "ζ = 1/4*": [-166, -143, -19, 27, 32, 55, 59, 63, 68, 77, 83, 99, 104, 105, 114, 116, 121, 142, 148, 151, 163, 170, 174, 180, 186, 187, 192, 213, 222, 234, 236, 238, 245, 248, 263, 277, 286, 286, 301, 302, 313, 338, 368, 369, 455, 463, 469, 470, 476, 501, 506, 523, 532, 542], "ζ = 1/2": [-145, -145, -23, -23, 40, 40, 69, 69, 77, 77, 87, 87, 97, 97, 123, 123, 136, 136, 137, 137, 150, 150, 169, 169, 180, 180, 208, 208, 239, 239, 247, 247, 254, 254, 282, 282, 288, 288, 306, 306, 312, 312, 363, 363, 471, 471, 478, 478, 483, 483, 493, 493, 526, 526]}, "(0, 0, ζ)": {"ζ = 0": [-199, -199, -11, 0, 0, 0, 23, 23, 44, 59, 59, 95, 102, 102, 110, 110, 134, 148, 156, 160, 160, 160, 177, 177, 200, 201, 201, 212, 212, 226, 226, 242, 242, 252, 279, 279, 291, 294, 296, 296, 301, 317, 379, 386, 461, 465, 466, 466, 471, 471, 524, 525, 544, 545], "ζ = 1/4*": [-198, -198, 9, 9, 12, 26, 26, 40, 42, 58, 58, 95, 95, 96, 118, 118, 130, 133, 156, 158, 158, 160, 177, 177, 201, 201, 210, 210, 215, 228, 228, 242, 242, 248, 278, 278, 288, 293, 297, 297, 305, 315, 381, 385, 462, 464, 466, 466, 471, 471, 525, 525, 544, 545], "ζ = 1/2": [-198, -198, 10, 10, 29, 29, 30, 30, 57, 57, 79, 79, 91, 91, 123, 123, 123, 123, 156, 156, 158, 158, 177, 177, 201, 201, 209, 209, 228, 228, 235, 235, 242, 242, 277, 277, 289, 289, 298, 298, 310, 310, 383, 383, 463, 463, 466, 466, 470, 470, 525, 525, 545, 545]}}, "density_of_states": {"bin_width_cm-1": 40, "percent_of_modes": [3, 11, 10, 10, 10, 9, 9, 8, 2, 4, 0, 9, 3, 6], "percent_imaginary": 4.2}, "mean_frequency_cm-1": null, "zero_point_energy_meV_per_atom": null, "vibrational_entropy_J_per_K_mol_atoms": null, "isochoric_heat_capacity_J_per_K_mol_atoms": null}, "structure": {"cell": {"a": 5.111, "c": 10.389}, "sites": [["Ag", "2a", 0, 0, 0], ["Ca", "2a", 0, 0, 0.3299], ["Ru", "2a", 0, 0, 0.6651], ["F", "4c", 0.1764, 0.1764, 0.5142], ["F", "4c", 0.1905, 0.1905, 0.8071], ["F", "4c", 0.2252, 0.2252, 0.1734]], "relaxed_in": "r²SCAN", "starting_structure": "a calculated one from the Alexandria database"}, "ground_state": {"method": "r²SCAN", "program": "our DFT code", "energy_above_hull_meV_per_atom": 70, "magnetic_order": "ferromagnetic", "kind_of_order_is_decided_in_this_method": false}, "notes_on_the_results": {"notes": ["There are imaginary modes at 6 of the 6 wavevectors that were calculated. The lowest calculated mode is 199i cm⁻¹ at Γ. It has 95% of its kinetic energy on F. F moves furthest. So the crystal would distort at 0 K, unless zero-point motion prevents it. Heat can make such a structure stable, which harmonic phonons can't show.", "The sums over the modes don't count as values, since they need every mode to be real. With every imaginary mode, which is 4.2% of all, taken as a real one of the same size, the sums over the zone give a mean frequency of 237 cm⁻¹, a zero-point energy of 44.1 meV per atom, and at 298 K an entropy of 29.5 and a heat capacity of 21.8 J/(K·mol of atoms). The lowest gap in the spectrum runs from 347 to 362 cm⁻¹.", "The forces are those of its calculated ferromagnetic order at 0 K.", "The remaining notes are on the crystal's structure and ground state.", "The magnetic order is undecided, since the lowest states are too close to rank with confidence.", "Without a U, the gap in r²SCAN of a compound with moments on an open d shell can be several times too narrow.", "The ground state leaves out spin–orbit coupling, which is strong on Ru, and can change or remove the moments, and with them the order and any gap."]}, "run_times": {"this_property": ["Our DFT code, r²SCAN single point, 75 runs (spin-polarised): from 21 s (18 atoms, 256 k-points) to 6.3 min (36 atoms, 128 k-points) on 16 vCPUs, summing to 4.7 h.", "Our DFT code, PBEsol+U single point, 5 runs (18 atoms, spin-polarised): from 10 s (18 k-points, light settings) to 27 s (150 k-points) on 4 vCPUs (AMD EPYC), summing to 84 s.", "Our DFT code, PBEsol+U search for the lowest filling of the orbitals, 2 runs (18 atoms, 8 k-points, spin-polarised, light settings): 7 to 68 s each on 4 vCPUs (AMD EPYC).", "Our DFT code, PBEsol+U relaxation (18 atoms, 75 k-points, spin-polarised, 5 steps): 11 s on 16 vCPUs (AMD EPYC).", "Our DFT code, PBEsol+U single point with band energies, 2 runs (18 atoms, 150 k-points, spin-polarised): 13 s (bands at 21 k-points) and 22 s (bands at 43 k-points) on 16 vCPUs (AMD EPYC).", "Our DFT code, PBEsol+U single point with band energies (18 atoms, 150 k-points, bands at 7 k-points, spin-polarised): 31 s on 4 vCPUs (AMD EPYC).", "Our DFT code, PBEsol+U DFPT permittivity and Born charges with their ground state (18 atoms, 64 k-points, spin-polarised): 2.5 min on 16 vCPUs (AMD EPYC).", "phonopy, phonon spectrum and thermal properties from given force constants (18 atoms): 5 s on 4 vCPUs (Intel Xeon).", "phonopy, phonon density of states from given force constants (18 atoms): 2 s on 4 vCPUs (Intel Xeon).", "phonopy, phonon dispersion from given force constants (18 atoms): 2 s on 4 vCPUs (Intel Xeon).", "Together these used 76 vCPU-hours."]}}